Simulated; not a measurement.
{"series": "On YF₃(010), one Y atom takes one I after another", "what_changes": "their number", "about": "These values are gathered from the members' own records, and the series may have further members that aren't given here. A pair of members is compared in the methods that have both. The methods disagree on it if two put it in opposite orders, each by more than any stated margin, and it's otherwise too close to tell if one is within that margin. Signs are counted likewise. A percentage is null where the mean size is within the margin. Agreement between methods doesn't show that they're right.", "quantities": [{"quantity": "the energy to take up the last ligand from its acid, in eV", "methods_and_checks": ["A model of a step in thermal atomic layer etching. Materials and reagents are varied systematically, so this pair needn't be a known or workable etch. Each value is the energy of its equation's right side less the left, so a large positive one is a very unfavourable step. What isn't in square brackets is a gas. Each gas is the one written molecule, though some would condense or form dimers, as those of Al and Ga do strongly. Plane-wave PAW DFT, with no zero-point terms. Learned potentials proposed the structures, r²SCAN+rVV10 converged them, and any other method is a single point on those. RPBE has no dispersion term, so can put a state that dispersion binds, as it does a large adsorbed molecule, far too high. This sort missed our check against the temperatures at which chlorosilanes and TiCl₄ begin to etch fluoride powders, which tests only an order. Over 17 cases, the energy of an atom's whole removal from one flat face in r²SCAN+rVV10 put 28 of 38 like pairs (74%) in the measured order, where the mark was 75% and chance gives 50%. Those cases rest on seven slabs, and no other ligand or sort of surface was tested. With two or more ligands on the atom, one search alone can miss a far lower form. "], "members": [{"member": "1", "note": "[surface] + HI → [Y with 1 I] + HF.", "r²SCAN+rVV10": 0.17, "HSE06-D3(BJ)": -0.06, "rev-vdW-DF2": 0.26, "RPBE": 0.48, "ωB97M-V": 0.11}, {"member": "2", "note": "[Y with 1 I] + HI → [Y with 2 I] + HF. With 2 I, a ligand is mainly bonded to a neighbouring Y atom.", "r²SCAN+rVV10": 0.19, "HSE06-D3(BJ)": -0.06, "rev-vdW-DF2": 0.28, "RPBE": 0.55, "ωB97M-V": 0.12}, {"member": "3", "note": "[Y with 2 I] + HI → [Y with 3 I] + HF. With 2 I, a ligand is mainly bonded to a neighbouring Y atom. With 3 I, a ligand is mainly bonded to a neighbouring Y atom.", "r²SCAN+rVV10": 0.25, "HSE06-D3(BJ)": -0.02, "rev-vdW-DF2": 0.33, "RPBE": 0.63, "ωB97M-V": 0.17}], "agreement": {"margin": 0.03, "all methods but RPBE": {"on_each_member's_sign": {"agree": 0, "disagree": 2, "too_close_to_tell": 1}, "on_each_pair's_order": {"agree": 2, "disagree": 0, "too_close_to_tell": 1}}, "all methods": {"on_each_member's_sign": {"agree": 0, "disagree": 2, "too_close_to_tell": 1}, "on_each_pair's_order": {"agree": 2, "disagree": 0, "too_close_to_tell": 1}}, "HSE06-D3(BJ) against r²SCAN+rVV10": {"on_each_member's_sign": {"agree": 0, "disagree": 2, "too_close_to_tell": 1}, "on_each_pair's_order": {"agree": 2, "disagree": 0, "too_close_to_tell": 1}, "mean_difference": -0.25, "mean_absolute_difference_as_percent_of_the_mean_size": 123.0, "mean_absolute_difference_in_changes_between_members_as_percent_of_their_mean_size": 50.0}, "rev-vdW-DF2 against r²SCAN+rVV10": {"on_each_member's_sign": {"agree": 3, "disagree": 0}, "on_each_pair's_order": {"agree": 2, "disagree": 0, "too_close_to_tell": 1}, "mean_difference": 0.0867, "mean_absolute_difference_as_percent_of_the_mean_size": 42.6, "mean_absolute_difference_in_changes_between_members_as_percent_of_their_mean_size": 12.5}, "ωB97M-V against r²SCAN+rVV10": {"on_each_member's_sign": {"agree": 3, "disagree": 0}, "on_each_pair's_order": {"agree": 2, "disagree": 0, "too_close_to_tell": 1}, "mean_difference": -0.07, "mean_absolute_difference_as_percent_of_the_mean_size": 34.4, "mean_absolute_difference_in_changes_between_members_as_percent_of_their_mean_size": 25.0}, "RPBE against r²SCAN+rVV10": {"on_each_member's_sign": {"agree": 3, "disagree": 0}, "on_each_pair's_order": {"agree": 2, "disagree": 0, "too_close_to_tell": 1}, "mean_difference": 0.35, "mean_absolute_difference_as_percent_of_the_mean_size": 172.1, "mean_absolute_difference_in_changes_between_members_as_percent_of_their_mean_size": 87.5}}}, {"quantity": "the energy for the atom to leave with its ligands, in eV", "methods_and_checks": ["A model of a step in thermal atomic layer etching. Materials and reagents are varied systematically, so this pair needn't be a known or workable etch. Each value is the energy of its equation's right side less the left, so a large positive one is a very unfavourable step. What isn't in square brackets is a gas. Each gas is the one written molecule, though some would condense or form dimers, as those of Al and Ga do strongly. Plane-wave PAW DFT, with no zero-point terms. Learned potentials proposed the structures, r²SCAN+rVV10 converged them, and any other method is a single point on those. RPBE has no dispersion term, so can put a state that dispersion binds, as it does a large adsorbed molecule, far too high. This sort missed our check against the temperatures at which chlorosilanes and TiCl₄ begin to etch fluoride powders, which tests only an order. Over 17 cases, the energy of an atom's whole removal from one flat face in r²SCAN+rVV10 put 28 of 38 like pairs (74%) in the measured order, where the mark was 75% and chance gives 50%. Those cases rest on seven slabs, and no other ligand or sort of surface was tested. With two or more ligands on the atom, one search alone can miss a far lower form. "], "members": [{"member": "1", "note": "[Y with 1 I] → [vacancy] + YF₂I.", "r²SCAN+rVV10": 6.41, "HSE06-D3(BJ)": 5.96, "rev-vdW-DF2": 5.46, "RPBE": 3.11, "ωB97M-V": 6.55}, {"member": "2", "note": "[Y with 2 I] → [vacancy] + YFI₂. With 2 I, a ligand is mainly bonded to a neighbouring Y atom.", "r²SCAN+rVV10": 6.32, "HSE06-D3(BJ)": 6.02, "rev-vdW-DF2": 5.37, "RPBE": 2.73, "ωB97M-V": 6.54}, {"member": "3", "note": "[Y with 3 I] → [vacancy] + YI₃. With 3 I, a ligand is mainly bonded to a neighbouring Y atom.", "r²SCAN+rVV10": 6.21, "HSE06-D3(BJ)": 6.08, "rev-vdW-DF2": 5.26, "RPBE": 2.33, "ωB97M-V": 6.55}], "agreement": {"margin": 0.03, "all methods but RPBE": {"on_each_member's_sign": {"agree": 3, "disagree": 0}, "on_each_pair's_order": {"agree": 0, "disagree": 3}}, "all methods": {"on_each_member's_sign": {"agree": 3, "disagree": 0}, "on_each_pair's_order": {"agree": 0, "disagree": 3}}, "HSE06-D3(BJ) against r²SCAN+rVV10": {"on_each_member's_sign": {"agree": 3, "disagree": 0}, "on_each_pair's_order": {"agree": 0, "disagree": 3}, "mean_difference": -0.293, "mean_absolute_difference_as_percent_of_the_mean_size": 4.6, "mean_absolute_difference_in_changes_between_members_as_percent_of_their_mean_size": 160.0}, "rev-vdW-DF2 against r²SCAN+rVV10": {"on_each_member's_sign": {"agree": 3, "disagree": 0}, "on_each_pair's_order": {"agree": 3, "disagree": 0}, "mean_difference": -0.95, "mean_absolute_difference_as_percent_of_the_mean_size": 15.0, "mean_absolute_difference_in_changes_between_members_as_percent_of_their_mean_size": 0.0}, "ωB97M-V against r²SCAN+rVV10": {"on_each_member's_sign": {"agree": 3, "disagree": 0}, "on_each_pair's_order": {"agree": 0, "disagree": 0, "too_close_to_tell": 3}, "mean_difference": 0.233, "mean_absolute_difference_as_percent_of_the_mean_size": 3.7, "mean_absolute_difference_in_changes_between_members_as_percent_of_their_mean_size": 100.0}, "RPBE against r²SCAN+rVV10": {"on_each_member's_sign": {"agree": 3, "disagree": 0}, "on_each_pair's_order": {"agree": 3, "disagree": 0}, "mean_difference": -3.59, "mean_absolute_difference_as_percent_of_the_mean_size": 56.9, "mean_absolute_difference_in_changes_between_members_as_percent_of_their_mean_size": 290.0}}}, {"quantity": "the energy of the whole removal from this site, in eV", "methods_and_checks": ["A model of a step in thermal atomic layer etching. Materials and reagents are varied systematically, so this pair needn't be a known or workable etch. Each value is the energy of its equation's right side less the left, so a large positive one is a very unfavourable step. What isn't in square brackets is a gas. Each gas is the one written molecule, though some would condense or form dimers, as those of Al and Ga do strongly. Plane-wave PAW DFT, with no zero-point terms. Learned potentials proposed the structures, r²SCAN+rVV10 converged them, and any other method is a single point on those. RPBE has no dispersion term, so can put a state that dispersion binds, as it does a large adsorbed molecule, far too high. This sort missed our check against the temperatures at which chlorosilanes and TiCl₄ begin to etch fluoride powders, which tests only an order. Over 17 cases, the energy of an atom's whole removal from one flat face in r²SCAN+rVV10 put 28 of 38 like pairs (74%) in the measured order, where the mark was 75% and chance gives 50%. Those cases rest on seven slabs, and no other ligand or sort of surface was tested. With two or more ligands on the atom, one search alone can miss a far lower form. "], "members": [{"member": "1", "note": "[surface] + HI → [vacancy] + YF₂I + HF.", "r²SCAN+rVV10": 6.57, "HSE06-D3(BJ)": 5.89, "rev-vdW-DF2": 5.72, "RPBE": 3.59, "ωB97M-V": 6.67}, {"member": "2", "note": "[surface] + 2 HI → [vacancy] + YFI₂ + 2 HF.", "r²SCAN+rVV10": 6.67, "HSE06-D3(BJ)": 5.9, "rev-vdW-DF2": 5.91, "RPBE": 3.76, "ωB97M-V": 6.78}, {"member": "3", "note": "[surface] + 3 HI → [vacancy] + YI₃ + 3 HF.", "r²SCAN+rVV10": 6.82, "HSE06-D3(BJ)": 5.94, "rev-vdW-DF2": 6.14, "RPBE": 3.99, "ωB97M-V": 6.96}], "agreement": {"margin": 0.03, "all methods but RPBE": {"on_each_member's_sign": {"agree": 3, "disagree": 0}, "on_each_pair's_order": {"agree": 2, "disagree": 0, "too_close_to_tell": 1}}, "all methods": {"on_each_member's_sign": {"agree": 3, "disagree": 0}, "on_each_pair's_order": {"agree": 2, "disagree": 0, "too_close_to_tell": 1}}, "HSE06-D3(BJ) against r²SCAN+rVV10": {"on_each_member's_sign": {"agree": 3, "disagree": 0}, "on_each_pair's_order": {"agree": 2, "disagree": 0, "too_close_to_tell": 1}, "mean_difference": -0.777, "mean_absolute_difference_as_percent_of_the_mean_size": 11.6, "mean_absolute_difference_in_changes_between_members_as_percent_of_their_mean_size": 80.0}, "rev-vdW-DF2 against r²SCAN+rVV10": {"on_each_member's_sign": {"agree": 3, "disagree": 0}, "on_each_pair's_order": {"agree": 3, "disagree": 0}, "mean_difference": -0.763, "mean_absolute_difference_as_percent_of_the_mean_size": 11.4, "mean_absolute_difference_in_changes_between_members_as_percent_of_their_mean_size": 68.0}, "ωB97M-V against r²SCAN+rVV10": {"on_each_member's_sign": {"agree": 3, "disagree": 0}, "on_each_pair's_order": {"agree": 3, "disagree": 0}, "mean_difference": 0.117, "mean_absolute_difference_as_percent_of_the_mean_size": 1.7, "mean_absolute_difference_in_changes_between_members_as_percent_of_their_mean_size": 16.0}, "RPBE against r²SCAN+rVV10": {"on_each_member's_sign": {"agree": 3, "disagree": 0}, "on_each_pair's_order": {"agree": 3, "disagree": 0}, "mean_difference": -2.91, "mean_absolute_difference_as_percent_of_the_mean_size": 43.5, "mean_absolute_difference_in_changes_between_members_as_percent_of_their_mean_size": 60.0}}}, {"quantity": "the energy of the whole removal from the bulk crystal, in eV", "methods_and_checks": ["A model of a step in thermal atomic layer etching. Materials and reagents are varied systematically, so this pair needn't be a known or workable etch. Each value is the energy of its equation's right side less the left, so a large positive one is a very unfavourable step. What isn't in square brackets is a gas. Each gas is the one written molecule, though some would condense or form dimers, as those of Al and Ga do strongly. Plane-wave PAW DFT, with no zero-point terms. Learned potentials proposed the structures, r²SCAN+rVV10 converged them, and any other method is a single point on those. RPBE has no dispersion term, so can put a state that dispersion binds, as it does a large adsorbed molecule, far too high. This sort missed our check against the temperatures at which chlorosilanes and TiCl₄ begin to etch fluoride powders, which tests only an order. Over 17 cases, the energy of an atom's whole removal from one flat face in r²SCAN+rVV10 put 28 of 38 like pairs (74%) in the measured order, where the mark was 75% and chance gives 50%. Those cases rest on seven slabs, and no other ligand or sort of surface was tested. With two or more ligands on the atom, one search alone can miss a far lower form. "], "members": [{"member": "1", "note": "[Y's share of the crystal] + HI → YF₂I + HF.", "r²SCAN+rVV10": 4.82, "HSE06-D3(BJ)": 4.42, "rev-vdW-DF2": 4.24, "RPBE": 2.7, "ωB97M-V": 4.83}, {"member": "2", "note": "[Y's share of the crystal] + 2 HI → YFI₂ + 2 HF.", "r²SCAN+rVV10": 4.92, "HSE06-D3(BJ)": 4.43, "rev-vdW-DF2": 4.43, "RPBE": 2.87, "ωB97M-V": 4.94}, {"member": "3", "note": "[Y's share of the crystal] + 3 HI → YI₃ + 3 HF.", "r²SCAN+rVV10": 5.07, "HSE06-D3(BJ)": 4.47, "rev-vdW-DF2": 4.66, "RPBE": 3.1, "ωB97M-V": 5.12}], "agreement": {"margin": 0.03, "all methods but RPBE": {"on_each_member's_sign": {"agree": 3, "disagree": 0}, "on_each_pair's_order": {"agree": 2, "disagree": 0, "too_close_to_tell": 1}}, "all methods": {"on_each_member's_sign": {"agree": 3, "disagree": 0}, "on_each_pair's_order": {"agree": 2, "disagree": 0, "too_close_to_tell": 1}}, "HSE06-D3(BJ) against r²SCAN+rVV10": {"on_each_member's_sign": {"agree": 3, "disagree": 0}, "on_each_pair's_order": {"agree": 2, "disagree": 0, "too_close_to_tell": 1}, "mean_difference": -0.497, "mean_absolute_difference_as_percent_of_the_mean_size": 10.1, "mean_absolute_difference_in_changes_between_members_as_percent_of_their_mean_size": 80.0}, "rev-vdW-DF2 against r²SCAN+rVV10": {"on_each_member's_sign": {"agree": 3, "disagree": 0}, "on_each_pair's_order": {"agree": 3, "disagree": 0}, "mean_difference": -0.493, "mean_absolute_difference_as_percent_of_the_mean_size": 10.0, "mean_absolute_difference_in_changes_between_members_as_percent_of_their_mean_size": 68.0}, "ωB97M-V against r²SCAN+rVV10": {"on_each_member's_sign": {"agree": 3, "disagree": 0}, "on_each_pair's_order": {"agree": 3, "disagree": 0}, "mean_difference": 0.0267, "mean_absolute_difference_as_percent_of_the_mean_size": 0.5, "mean_absolute_difference_in_changes_between_members_as_percent_of_their_mean_size": 16.0}, "RPBE against r²SCAN+rVV10": {"on_each_member's_sign": {"agree": 3, "disagree": 0}, "on_each_pair's_order": {"agree": 3, "disagree": 0}, "mean_difference": -2.05, "mean_absolute_difference_as_percent_of_the_mean_size": 41.5, "mean_absolute_difference_in_changes_between_members_as_percent_of_their_mean_size": 60.0}}}, {"quantity": "the energy to take up the last ligand from another reagent, in eV", "methods_and_checks": ["A model of a step in thermal atomic layer etching. Materials and reagents are varied systematically, so this pair needn't be a known or workable etch. Each value is the energy of its equation's right side less the left, so a large positive one is a very unfavourable step. What isn't in square brackets is a gas. Each gas is the one written molecule, though some would condense or form dimers, as those of Al and Ga do strongly. Plane-wave PAW DFT, with no zero-point terms. Learned potentials proposed the structures, r²SCAN+rVV10 converged them, and any other method is a single point on those. RPBE has no dispersion term, so can put a state that dispersion binds, as it does a large adsorbed molecule, far too high. This sort missed our check against the temperatures at which chlorosilanes and TiCl₄ begin to etch fluoride powders, which tests only an order. Over 17 cases, the energy of an atom's whole removal from one flat face in r²SCAN+rVV10 put 28 of 38 like pairs (74%) in the measured order, where the mark was 75% and chance gives 50%. Those cases rest on seven slabs, and no other ligand or sort of surface was tested. With two or more ligands on the atom, one search alone can miss a far lower form. "], "members": [{"member": "1", "note": "[surface] + SiI₄ → [Y with 1 I] + SiFI₃.", "r²SCAN+rVV10": -0.41, "HSE06-D3(BJ)": -0.44, "rev-vdW-DF2": -0.24, "RPBE": 0.0, "ωB97M-V": -0.46}, {"member": "2", "note": "[Y with 1 I] + SiI₄ → [Y with 2 I] + SiFI₃. With 2 I, a ligand is mainly bonded to a neighbouring Y atom.", "r²SCAN+rVV10": -0.38, "HSE06-D3(BJ)": -0.43, "rev-vdW-DF2": -0.22, "RPBE": 0.07, "ωB97M-V": -0.45}, {"member": "3", "note": "[Y with 2 I] + SiI₄ → [Y with 3 I] + SiFI₃. With 2 I, a ligand is mainly bonded to a neighbouring Y atom. With 3 I, a ligand is mainly bonded to a neighbouring Y atom.", "r²SCAN+rVV10": -0.32, "HSE06-D3(BJ)": -0.39, "rev-vdW-DF2": -0.17, "RPBE": 0.15, "ωB97M-V": -0.4}], "agreement": {"margin": 0.03, "all methods but RPBE": {"on_each_member's_sign": {"agree": 3, "disagree": 0}, "on_each_pair's_order": {"agree": 2, "disagree": 0, "too_close_to_tell": 1}}, "all methods": {"on_each_member's_sign": {"agree": 0, "disagree": 2, "too_close_to_tell": 1}, "on_each_pair's_order": {"agree": 2, "disagree": 0, "too_close_to_tell": 1}}, "HSE06-D3(BJ) against r²SCAN+rVV10": {"on_each_member's_sign": {"agree": 3, "disagree": 0}, "on_each_pair's_order": {"agree": 2, "disagree": 0, "too_close_to_tell": 1}, "mean_difference": -0.05, "mean_absolute_difference_as_percent_of_the_mean_size": 13.5, "mean_absolute_difference_in_changes_between_members_as_percent_of_their_mean_size": 44.4}, "rev-vdW-DF2 against r²SCAN+rVV10": {"on_each_member's_sign": {"agree": 3, "disagree": 0}, "on_each_pair's_order": {"agree": 2, "disagree": 0, "too_close_to_tell": 1}, "mean_difference": 0.16, "mean_absolute_difference_as_percent_of_the_mean_size": 43.2, "mean_absolute_difference_in_changes_between_members_as_percent_of_their_mean_size": 22.2}, "ωB97M-V against r²SCAN+rVV10": {"on_each_member's_sign": {"agree": 3, "disagree": 0}, "on_each_pair's_order": {"agree": 2, "disagree": 0, "too_close_to_tell": 1}, "mean_difference": -0.0667, "mean_absolute_difference_as_percent_of_the_mean_size": 18.0, "mean_absolute_difference_in_changes_between_members_as_percent_of_their_mean_size": 33.3}, "RPBE against r²SCAN+rVV10": {"on_each_member's_sign": {"agree": 0, "disagree": 2, "too_close_to_tell": 1}, "on_each_pair's_order": {"agree": 2, "disagree": 0, "too_close_to_tell": 1}, "mean_difference": 0.443, "mean_absolute_difference_as_percent_of_the_mean_size": 119.8, "mean_absolute_difference_in_changes_between_members_as_percent_of_their_mean_size": 66.7}}}, {"quantity": "the energy of the whole removal from this site by that reagent, in eV", "methods_and_checks": ["A model of a step in thermal atomic layer etching. Materials and reagents are varied systematically, so this pair needn't be a known or workable etch. Each value is the energy of its equation's right side less the left, so a large positive one is a very unfavourable step. What isn't in square brackets is a gas. Each gas is the one written molecule, though some would condense or form dimers, as those of Al and Ga do strongly. Plane-wave PAW DFT, with no zero-point terms. Learned potentials proposed the structures, r²SCAN+rVV10 converged them, and any other method is a single point on those. RPBE has no dispersion term, so can put a state that dispersion binds, as it does a large adsorbed molecule, far too high. This sort missed our check against the temperatures at which chlorosilanes and TiCl₄ begin to etch fluoride powders, which tests only an order. Over 17 cases, the energy of an atom's whole removal from one flat face in r²SCAN+rVV10 put 28 of 38 like pairs (74%) in the measured order, where the mark was 75% and chance gives 50%. Those cases rest on seven slabs, and no other ligand or sort of surface was tested. With two or more ligands on the atom, one search alone can miss a far lower form. "], "members": [{"member": "1", "note": "[surface] + SiI₄ → [vacancy] + YF₂I + SiFI₃.", "r²SCAN+rVV10": 6.0, "HSE06-D3(BJ)": 5.52, "rev-vdW-DF2": 5.22, "RPBE": 3.11, "ωB97M-V": 6.09}, {"member": "2", "note": "[surface] + 2 SiI₄ → [vacancy] + YFI₂ + 2 SiFI₃.", "r²SCAN+rVV10": 5.53, "HSE06-D3(BJ)": 5.15, "rev-vdW-DF2": 4.91, "RPBE": 2.8, "ωB97M-V": 5.63}, {"member": "3", "note": "[surface] + 3 SiI₄ → [vacancy] + YI₃ + 3 SiFI₃.", "r²SCAN+rVV10": 5.1, "HSE06-D3(BJ)": 4.82, "rev-vdW-DF2": 4.64, "RPBE": 2.54, "ωB97M-V": 5.23}], "agreement": {"margin": 0.03, "all methods but RPBE": {"on_each_member's_sign": {"agree": 3, "disagree": 0}, "on_each_pair's_order": {"agree": 3, "disagree": 0}}, "all methods": {"on_each_member's_sign": {"agree": 3, "disagree": 0}, "on_each_pair's_order": {"agree": 3, "disagree": 0}}, "HSE06-D3(BJ) against r²SCAN+rVV10": {"on_each_member's_sign": {"agree": 3, "disagree": 0}, "on_each_pair's_order": {"agree": 3, "disagree": 0}, "mean_difference": -0.38, "mean_absolute_difference_as_percent_of_the_mean_size": 6.9, "mean_absolute_difference_in_changes_between_members_as_percent_of_their_mean_size": 22.2}, "rev-vdW-DF2 against r²SCAN+rVV10": {"on_each_member's_sign": {"agree": 3, "disagree": 0}, "on_each_pair's_order": {"agree": 3, "disagree": 0}, "mean_difference": -0.62, "mean_absolute_difference_as_percent_of_the_mean_size": 11.2, "mean_absolute_difference_in_changes_between_members_as_percent_of_their_mean_size": 35.6}, "ωB97M-V against r²SCAN+rVV10": {"on_each_member's_sign": {"agree": 3, "disagree": 0}, "on_each_pair's_order": {"agree": 3, "disagree": 0}, "mean_difference": 0.107, "mean_absolute_difference_as_percent_of_the_mean_size": 1.9, "mean_absolute_difference_in_changes_between_members_as_percent_of_their_mean_size": 4.4}, "RPBE against r²SCAN+rVV10": {"on_each_member's_sign": {"agree": 3, "disagree": 0}, "on_each_pair's_order": {"agree": 3, "disagree": 0}, "mean_difference": -2.73, "mean_absolute_difference_as_percent_of_the_mean_size": 49.2, "mean_absolute_difference_in_changes_between_members_as_percent_of_their_mean_size": 36.7}}}]}